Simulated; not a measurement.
{"series": "CCHCHCHC* + O* → CCHCCHC* + OH*, on the clean faces of conductors", "what_changes": "the face", "about": "These values are gathered from the members' own records, and the series may have further members that aren't given here. A pair of members is compared in the methods that have both. The methods disagree on it if two put it in opposite orders, each by more than any stated margin, and it's otherwise too close to tell if one is within that margin. Signs are counted likewise. A percentage is null where the mean size is within the margin. Agreement between methods doesn't show that they're right.", "quantities": [{"quantity": "the reaction's energy, in eV", "methods_and_checks": ["Plane-wave PAW DFT. rev-vdW-DF2 made the structures and vibrations, from starts that learned potentials proposed, and r²SCAN+rVV10, optB88-vdW and RPBE are single points on those structures. optB88-vdW is close kin to rev-vdW-DF2, so their agreement shows little, and RPBE has no dispersion, so it binds large fragments too weakly. A star marks what is adsorbed. Each fragment is alone in its cell on a clean face, where a film that grows is crowded and rough. Energies are electronic, with no zero-point energy unless they say so. Against 9 binding energies of H, O and small molecules on Ru, Rh and Ir, derived from measurements, the mean absolute error was 0.33 eV (29% of the mean size) in rev-vdW-DF2, 0.49 (43%) in r²SCAN+rVV10, 0.33 (29%) in optB88-vdW and 0.29 (25%) in RPBE. In rev-vdW-DF2, all of them were too strong. RPBE's error is mostly that of NH₃ and two alkanes, which it binds too weakly or not at all. In rev-vdW-DF2, 7 differences between them of over 0.2 eV (0.61 on average) were 25% off, and 100% had the right sign. So rev-vdW-DF2 missed our pass mark (0.2 eV and 25%, with differences under 50% off and 85% right in sign). Trends between faces are barely tested. No measured case had a halogen, a precursor or a large ligand, or was on Mo or a compound."], "members": [{"member": "Co(0001)", "note": "CCHCCHC* changes the cell's moment by -4.6 μB in rev-vdW-DF2, but by -2.6 in r²SCAN+rVV10, so their magnetic states may differ.", "rev-vdW-DF2": 0.8, "r²SCAN+rVV10": 0.85, "optB88-vdW": 0.98, "RPBE": 1.25}, {"member": "Ni(111)", "rev-vdW-DF2": 0.9, "r²SCAN+rVV10": 0.61, "optB88-vdW": 1.03, "RPBE": 1.29}, {"member": "Ru(0001)", "rev-vdW-DF2": 1.3, "r²SCAN+rVV10": 1.37, "optB88-vdW": 1.4, "RPBE": 1.36}], "agreement": {"margin": 0.05, "all methods but RPBE": {"on_each_member's_sign": {"agree": 3, "disagree": 0}, "on_each_pair's_order": {"agree": 2, "disagree": 1}}, "all methods": {"on_each_member's_sign": {"agree": 3, "disagree": 0}, "on_each_pair's_order": {"agree": 2, "disagree": 1}}, "r²SCAN+rVV10 against rev-vdW-DF2": {"on_each_member's_sign": {"agree": 3, "disagree": 0}, "on_each_pair's_order": {"agree": 2, "disagree": 1}, "mean_difference": -0.0567, "mean_absolute_difference_as_percent_of_the_mean_size": 13.7, "mean_absolute_difference_in_changes_between_members_as_percent_of_their_mean_size": 72.0}, "optB88-vdW against rev-vdW-DF2": {"on_each_member's_sign": {"agree": 3, "disagree": 0}, "on_each_pair's_order": {"agree": 2, "disagree": 0, "too_close_to_tell": 1}, "mean_difference": 0.137, "mean_absolute_difference_as_percent_of_the_mean_size": 13.7, "mean_absolute_difference_in_changes_between_members_as_percent_of_their_mean_size": 16.0}, "RPBE against rev-vdW-DF2": {"on_each_member's_sign": {"agree": 3, "disagree": 0}, "on_each_pair's_order": {"agree": 2, "disagree": 0, "too_close_to_tell": 1}, "mean_difference": 0.3, "mean_absolute_difference_as_percent_of_the_mean_size": 30.0, "mean_absolute_difference_in_changes_between_members_as_percent_of_their_mean_size": 78.0}}}, {"quantity": "the barrier, as the rise from the reactants to the highest of them, the top and the products, in eV", "methods_and_checks": ["Plane-wave PAW DFT. rev-vdW-DF2 made the structures and vibrations, from starts that learned potentials proposed, and r²SCAN+rVV10, optB88-vdW and RPBE are single points on those structures. optB88-vdW is close kin to rev-vdW-DF2, so their agreement shows little, and RPBE has no dispersion, so it binds large fragments too weakly. A star marks what is adsorbed. Each fragment is alone in its cell on a clean face, where a film that grows is crowded and rough. Energies are electronic, with no zero-point energy unless they say so. Against 15 barriers of small molecules on Ru, Rh, Ir and NiAl, derived from measurements (three are those of functionals that match molecular beams, one of them RPBE), the mean absolute error was 0.41 eV (46% of the mean size) in rev-vdW-DF2, 0.50 (55%) in r²SCAN+rVV10, 0.35 (39%) in optB88-vdW and 0.16 (18%) in RPBE. On average rev-vdW-DF2 put the 7 from the gas 0.56 eV (77%) too low, the 5 splittings on the surface 0.29 eV (31%) too low and the 3 recombinations 0.28 eV (22%) too high. In rev-vdW-DF2, 29 differences between them of over 0.2 eV (0.87 on average) were 58% off, and 86% had the right sign. So rev-vdW-DF2 missed our pass mark (0.2 eV and 25%, with differences under 50% off and 85% right in sign). RPBE met it. Trends between faces are barely tested. No measured case had a halogen, a precursor or a large ligand, or was on Mo or a silicide."], "members": [{"member": "Co(0001)", "note": "CCHCCHC* changes the cell's moment by -4.6 μB in rev-vdW-DF2, but by -2.6 in r²SCAN+rVV10, so their magnetic states may differ. The top changes the cell's moment by -3.8 μB in rev-vdW-DF2, but by -1.0 in r²SCAN+rVV10, so their magnetic states may differ.", "rev-vdW-DF2": 1.78, "r²SCAN+rVV10": 1.86, "optB88-vdW": 1.98, "RPBE": 2.23}, {"member": "Ni(111)", "rev-vdW-DF2": 1.99, "r²SCAN+rVV10": 1.89, "optB88-vdW": 2.16, "RPBE": 2.38}, {"member": "Ru(0001)", "rev-vdW-DF2": 2.49, "r²SCAN+rVV10": 2.64, "optB88-vdW": 2.54, "RPBE": 2.51}], "agreement": {"margin": 0.05, "all methods but RPBE": {"on_each_member's_sign": {"agree": 3, "disagree": 0}, "on_each_pair's_order": {"agree": 2, "disagree": 0, "too_close_to_tell": 1}}, "all methods": {"on_each_member's_sign": {"agree": 3, "disagree": 0}, "on_each_pair's_order": {"agree": 2, "disagree": 0, "too_close_to_tell": 1}}, "r²SCAN+rVV10 against rev-vdW-DF2": {"on_each_member's_sign": {"agree": 3, "disagree": 0}, "on_each_pair's_order": {"agree": 2, "disagree": 0, "too_close_to_tell": 1}, "mean_difference": 0.0433, "mean_absolute_difference_as_percent_of_the_mean_size": 5.3, "mean_absolute_difference_in_changes_between_members_as_percent_of_their_mean_size": 35.2}, "optB88-vdW against rev-vdW-DF2": {"on_each_member's_sign": {"agree": 3, "disagree": 0}, "on_each_pair's_order": {"agree": 3, "disagree": 0}, "mean_difference": 0.14, "mean_absolute_difference_as_percent_of_the_mean_size": 6.7, "mean_absolute_difference_in_changes_between_members_as_percent_of_their_mean_size": 21.1}, "RPBE against rev-vdW-DF2": {"on_each_member's_sign": {"agree": 3, "disagree": 0}, "on_each_pair's_order": {"agree": 3, "disagree": 0}, "mean_difference": 0.287, "mean_absolute_difference_as_percent_of_the_mean_size": 13.7, "mean_absolute_difference_in_changes_between_members_as_percent_of_their_mean_size": 60.6}}}]}